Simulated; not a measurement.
{"formula": "TlPb4Sb3O13", "space_group": "R3m", "property": "spin–orbit splittings at the band edges", "method": {"name": "r²SCAN with spin–orbit coupling", "program": "dft", "known_error": "In our tests on 11 semiconductors with no atom heavier than tellurium, r²SCAN's split-off energies were typically 5% under the measured ones (in Carrier and Wei, arXiv:cond-mat/0403409), while its gaps are usually too narrow, and its spin splittings have had only one test against measurement (Sakano et al., arXiv:1205.3005)."}, "notes": ["The bands, and so the gap, were made self-consistent with spin–orbit coupling, with no atom moved.", "Coordinates of k are in the reciprocal axes of the conventional cell.", "The remaining notes are on the crystal's structure and ground state.", "The gap in r²SCAN is typically 20 to 30% too narrow, by our tests.", "With spin–orbit coupling a gap in r²SCAN is usually too narrow, so it needn't be nearer the real one than the gap without."], "structure": {"cell": {"a": 7.558, "c": 18.533}, "sites": [["Tl", "3a", 0, 0, -0.0001], ["Pb", "3a", 0, 0, 0.4975], ["Pb", "9b", 0.1677, 0.8323, 0.3343], ["Sb", "9b", 0.1663, 0.8337, 0.8337], ["O", "3a", 0, 0, 0.6197], ["O", "9b", 0.1311, 0.8689, 0.1819], ["O", "9b", 0.147, 0.853, 0.9381], ["O", "9b", 0.1839, 0.8161, 0.7283], ["O", "9b", 0.203, 0.797, 0.4858]], "relaxed_in": "r²SCAN", "starting_structure": "a guess, made by putting other elements into another crystal's structure, and relaxing or resizing it with learned potentials"}, "values": {"r²SCAN_gap_without_the_coupling_eV": 1.7, "r²SCAN_gap_with_the_coupling_eV": 1.59, "valence_top_at": "near k = (0.21, 0, 1.33)", "conduction_bottom_at": "Γ", "valence_spin_splitting_meV": 1, "conduction_spin_splitting_meV": 0, "conduction_spin_splitting_coefficient_α_eV_Å": 0.06}, "ground_state": {"method": "r²SCAN", "program": "dft", "energy_above_hull_meV_per_atom": 0, "magnetic_order": "none"}, "notes_on_the_results": {"notes": ["Without the coupling, neither edge is a threefold level that lies clear of the other bands, so no split-off energy is given.", "Spins at the valence edge: the band's two branches lie 1.4 meV apart. The edge is a valley away from the k-points at which time reversal makes them meet, so it has no linear coefficient.", "Spins at the conduction edge: the band's two branches lie within 1 meV of each other. Near Γ they part by 2αk, with a linear coefficient α of 0.06 eV Å across [0 0 1] and next to nothing along it. The spins circle round the point at right angles to k, in Rashba's pattern. Their component along any one axis makes up at most 50% of their squared length, with each direction of k weighted by its splitting squared. Rashba's pattern makes up 100% of the spins' squared length, with the same weights."]}, "run_times": {"this_property": ["r²SCAN+SOC single point with band energies (21 atoms, 3×3×3 k-mesh, with a search for the band edges over many further k-points): 37 s on 16 vCPUs (AMD EPYC)."]}}